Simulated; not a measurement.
{"formula": "Y4GaAsS2", "space_group": "P2/m", "property": "relaxed structure and formation energy", "method": {"name": "r²SCAN", "program": "dft", "known_error": "On compounds other than oxides and halides in our tests, it missed measured formation enthalpies by 0.06 eV per atom and volumes by 1.6% on average. Its competing phases and elements may have used any of our builds. Put on one zero, their energies agreed within 0.13 meV per atom in nine of ten, but about one magnetic run in fifty ended in another state."}, "notes": ["A learned potential took the relaxation's first steps, and DFT finished it. No distortion of lower symmetry was looked for, except any that an order of spins or orbitals brings, so the crystal may be unstable against one.", "The hull is built from a list of measured and predicted phases of these elements, in the same method. Most of those were relaxed by a learned potential and then loosely by DFT, which in a few left the potential's cell as it was.", "In our tests the cohesive energies of 22 transition metals missed by 0.4 eV per atom on average, and a compound carries its elements' errors in proportion.", "The states at the Fermi level are averaged over about 0.1 eV.", "A label such as Y1 counts that element's sites, in the structure's order.", "Our list of phases has no other structure of this formula, so none was compared."], "values": {"formation_energy_eV_per_atom": -1.759, "energy_above_hull_meV_per_atom": 55, "cohesive_energy_eV_per_atom": 5.27, "band_gap_eV": 0.0, "states_at_fermi_level_per_eV_per_atom": 0.21, "unenhanced_sommerfeld_coefficient_mJ_per_K2_per_mol_of_atoms": 0.49, "density_g_per_cm3": 5.03, "volume_Å3_per_atom": 23.3, "magnetic_order": "none", "dimensions_of_bonding": 3, "is_polar": false, "nearest_neighbours_Å": {"Y–S": 2.83, "Y–Ga": 2.84, "Y–As": 2.85}, "neighbours": {"Y1": "1 Ga at 2.84 Å, 2 As at 2.85 Å and 3 S (2 at 2.85 and 1 at 2.89 Å)", "Y2": "3 S (2 at 2.83 and 1 at 2.86 Å), 2 Ga at 2.87 Å and 1 As at 2.87 Å [YS₃As, with angles of 89, 90, 91 and 179°]", "Ga": "6 Y (2 at 2.84 and 4 at 2.87 Å) [octahedron]", "As": "6 Y (4 at 2.85 and 2 at 2.87 Å)", "S1": "6 Y (4 at 2.85 and 2 at 2.86 Å)", "S2": "6 Y (4 at 2.83 and 2 at 2.89 Å)"}, "shortest_distances_of_other_pairs_Å": {"Y–Y": 3.97, "Ga–Ga": 3.97}, "lowest_mixture_of_other_formulas": [{"formula": "Y4GaS3", "space_group": "I4/mmm", "share_of_atoms": 0.5, "formation_energy_eV_per_atom": -1.93, "structure_is_from": "Alexandria"}, {"formula": "Y3As2S", "space_group": "Immm", "share_of_atoms": 0.375, "formation_energy_eV_per_atom": -2.009, "structure_is_from": "Alexandria"}, {"formula": "YGa", "space_group": "Cmcm", "share_of_atoms": 0.125, "formation_energy_eV_per_atom": -0.764, "structure_is_from": "the Materials Project"}], "energy_above_that_mixture_meV_per_atom": 55}, "structure": {"cell": {"a": 7.053, "b": 3.968, "c": 7.042, "beta": 108.93}, "sites": [["Y", "2m", 0.2477, 0, 0.7523], ["Y", "2n", 0.2528, 0.5, 0.2535], ["Ga", "1a", 0, 0, 0], ["As", "1e", 0.5, 0.5, 0], ["S", "1f", 0, 0.5, 0.5], ["S", "1g", 0.5, 0, 0.5]], "relaxed_in": "r²SCAN", "before_relaxation": {"source": "a calculated one from the Alexandria database", "space_group": "P2/m", "cell": {"a": 7.038, "b": 3.976, "c": 7.057, "beta": 108.85}, "sites": [["Y", "2m", 0.2485, 0, 0.7495], ["Y", "2n", 0.2543, 0.5, 0.2565], ["Ga", "1a", 0, 0, 0], ["As", "1e", 0.5, 0.5, 0], ["S", "1f", 0, 0.5, 0.5], ["S", "1g", 0.5, 0, 0.5]]}}, "notes_on_the_results": {"notes": ["Through its 2 As and 3 S, Y1 shares edges with 8 Y, and corners with 9 Y (Y–S/As–Y 90 to 180°). Through its 1 As and 3 S, Y2 shares edges with 5 Y, and corners with 10 Y (Y–S/As–Y 89 to 180°). That count leaves out Ga.", "The formation energy is relative to hcp Y (ferromagnetic in r²SCAN, unlike the real metal; the moments lower that metal by about 40 meV per Y atom), α-Ga, black As (not its usual form) and orthorhombic S₈.", "No lower state came from starting with parallel or opposed spins.", "Its electrons could fill whole bands, but these overlap the next by at least 0.85 eV."]}, "run_times": {"relaxation_and_ground_state": ["The learned potential PET-MAD, first guess at the structure, which DFT may not use (8 atoms): 11 s on 4 vCPUs (AMD EPYC).", "r²SCAN single point, 9 runs (8 atoms): from 10 s (168 k-points, light settings) to 19 s (168 k-points, spin-polarised, light settings) on 4 vCPUs (AMD EPYC), summing to 2.0 min.", "r²SCAN single point, 5 runs: from 9 s (8 atoms, 480 k-points) to 15 s (16 atoms, 108 k-points, spin-polarised, light settings) on 16 vCPUs (AMD EPYC), summing to 63 s.", "r²SCAN relaxation (8 atoms, 240 k-points, 5 steps): 12 s on 16 vCPUs (AMD EPYC).", "r²SCAN single point with band energies (8 atoms, 240 k-points, bands at 324 k-points): 9 s on 16 vCPUs (AMD EPYC).", "Together these used 31 vCPU-minutes."]}}